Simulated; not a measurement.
{"formula": "Na3Sc3TiS8", "space_group": "R-3m", "property": "spin–orbit splittings at the band edges", "method": {"name": "r²SCAN with spin–orbit coupling", "program": "dft", "known_error": "In our tests on 11 semiconductors with no atom heavier than tellurium, r²SCAN's split-off energies were typically 5% under the measured ones (in Carrier and Wei, arXiv:cond-mat/0403409), while its gaps are usually too narrow, and its spin splittings have had only one test against measurement (Sakano et al., arXiv:1205.3005)."}, "notes": ["The bands, and so the gap, were made self-consistent with spin–orbit coupling, with no atom moved.", "The crystal has an inversion, which with time reversal keeps every level twofold, so no band's spins are split.", "The remaining notes are on the crystal's structure and ground state.", "The gap in r²SCAN is typically 20 to 30% too narrow, by our tests."], "structure": {"cell": {"a": 7.383, "c": 19.965}, "sites": [["Na", "9d", 0.5, 0, 0.5], ["Sc", "9e", 0.5, 0, 0], ["Ti", "3a", 0, 0, 0], ["S", "6c", 0, 0, 0.2609], ["S", "18h", 0.1597, 0.8403, 0.0696]], "relaxed_in": "r²SCAN", "starting_structure": "a calculated one from the Alexandria database"}, "values": {"r²SCAN_gap_without_the_coupling_eV": 1.28, "r²SCAN_gap_with_the_coupling_eV": 1.25, "valence_top_at": "Γ", "conduction_bottom_at": "Γ", "valence_spin_splitting_meV": 0, "valence_spin_splitting_coefficient_α_eV_Å": 0, "conduction_spin_splitting_meV": 0, "conduction_spin_splitting_coefficient_α_eV_Å": 0}, "ground_state": {"method": "r²SCAN", "program": "dft", "energy_above_hull_meV_per_atom": 11, "magnetic_order": "none"}, "notes_on_the_results": {"notes": ["Without the coupling, the conduction edge at Γ has three levels within 44 meV. With it, the second pair of levels there lies 42 meV higher than the first, and the third 53 meV higher. The closest fit to one threefold level has a split-off energy of 20 meV. That doesn't count as a value, since unrelated levels can fit so small an energy by chance.", "Without the coupling, the valence edge isn't a threefold level that lies clear of the other bands, so it gets no split-off energy."]}, "run_times": {"this_property": ["r²SCAN+SOC single point with band energies (15 atoms, 3×3×3 k-mesh, with a search for the band edges over many further k-points): 15 s on 16 vCPUs (Intel Xeon)."]}}